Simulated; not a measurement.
{"formula": "YPdAuSn", "space_group": "F-43m", "property": "orbital make-up of the electronic states", "method": {"name": "r²SCAN, with Löwdin's projections of the states", "program": "our DFT code", "known_error": "In our tests on 61 crystals, our DFT code and VASP agreed within 0.05 eV on a centre and 1 point on a share nine times in ten, but another choice of orbitals often changes a share by 10 to 60% of itself, and typically moves a centre by 0.1 eV, or by 0.3 for an early metal's d and 0.7 for a metal's p."}, "notes": ["Our DFT code projects the states on free atoms' orbitals, made orthogonal by Löwdin's method, and our own script averages over energy, so counts and shares are approximate.", "A shell's centre is the mean energy of the middle 80% of its filled states, over all its element's atoms, and its marks are the means around their 10% and 90% points. Its count includes its share of the bonds, so a formally empty shell has one too.", "Energies are from the Fermi level, and states are counted down to −12 eV, or −17 for Y 4d, Sn 5s and Sn 5p. A shell may have gaps between its marks, so its centre is a mean and needn't be a level. Weight in a distant band can pull a mark far out, and the centre too.", "Densities of states are of both spins, and are converged to about 5%, except beside narrow peaks and in dips. Those at the Fermi level are averaged over about 0.1 eV, so beside a steep edge they take in its tail.", "The rest of the states lies in shells that aren't named, such as most elements' outer s, or in no orbital, as between the atoms. Most metals' empty p shells aren't projected on, so their neighbours' counts and shares take in part of that weight.", "The d shell of Y is wide enough to take in part of the neighbours' states, so its weight in the filled states and at the Fermi level can be too high.", "These states are calculated without spin–orbit coupling, which would split Au 5d and Sn 5p."], "values": {"filled_shells": {"Y 4d": {"electrons_per_atom": 2.2, "centre_eV": -2.98, "lower_mark_eV": -6.7, "upper_mark_eV": -0.4}, "Pd 4d": {"electrons_per_atom": 9.4, "centre_eV": -2.91, "lower_mark_eV": -4.1, "upper_mark_eV": -1.7}, "Au 5d": {"electrons_per_atom": 9.6, "centre_eV": -5.15, "lower_mark_eV": -5.8, "upper_mark_eV": -3.7}, "Sn 5s": {"electrons_per_atom": 1.4, "centre_eV": -7.82, "lower_mark_eV": -9.3, "upper_mark_eV": -2.3}, "Sn 5p": {"electrons_per_atom": 3.0, "centre_eV": -3.27, "lower_mark_eV": -6.0, "upper_mark_eV": -0.6}}, "states_at_the_fermi_level_per_eV_per_atom": 0.34, "mean_states_per_eV_per_atom_in_ranges_from_the_fermi_level": {"−1.5 to 0 eV": 0.48, "−0.3 to 0 eV": 0.43, "0 to 0.3 eV": 0.29, "0 to 1.5 eV": 0.33}, "shares_at_the_fermi_level_percent": {"Y 4d": 38, "Sn 5p": 25, "Pd 4d": 14, "Au 5d": 6, "Sn 5s": 3, "the rest": 14}, "states_at_the_fermi_level_per_eV_per_atom_of_its_element": {"Y 4d": 0.52, "Pd 4d": 0.18, "Au 5d": 0.085, "Sn 5s": 0.037, "Sn 5p": 0.34}}, "structure": {"cell": {"a": 6.867}, "sites": [["Y", "4a", 0, 0, 0], ["Pd", "4c", 0.25, 0.25, 0.25], ["Au", "4d", 0.75, 0.75, 0.75], ["Sn", "4b", 0.5, 0.5, 0.5]], "relaxed_in": "r²SCAN", "starting_structure": "a calculated one from the Alexandria database"}, "ground_state": {"method": "r²SCAN", "program": "our DFT code", "energy_above_hull_meV_per_atom": 83, "magnetic_order": "none"}, "notes_on_the_results": {"notes": ["Within 1.5 eV of the Fermi level the density of states, per eV and atom and averaged over about 0.1 eV, is highest (0.68) at the lower end of that range. Within 1.5 eV of the Fermi level it is lowest (0.21) at the upper end of that range."]}, "run_times": {"this_property": ["Our DFT code, r²SCAN single point with density of states (4 atoms, 9×9×9 k-mesh, 17×17×17 k-mesh for the density of states): 18 s on 4 vCPUs (AMD EPYC)."]}}